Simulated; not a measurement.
{"formula": "MgSbS2I", "space_group": "C2/m", "property": "refractive index and optical absorption", "method": {"name": "r²SCAN+rVV10 by independent particles, moved to HSE06's gap, without excitons, local fields, phonons or spin–orbit coupling", "program": "dft", "known_error": "In our tests on 54 crystals with direct gaps over 1.2 eV, it missed the refractive index measured below the gap by 3% on average, while Abbe numbers were about a quarter too high, and absorption near the edge was often only half the measured."}, "notes": ["Local fields would lower the index and the absorption most for light polarised perpendicular to its layers. In our tests on four layered semiconductors, that index less the one within the layers was 0.2 to 0.6 too high, so a large birefringence may be half the real one, and a small one many times too small or of the wrong sign. If p, d or f levels of Sb and I form a band edge, spin–orbit coupling mixes them, which can brighten a weak or forbidden transition, though not one that parity forbids, and can shrink the spread between polarisations.", "The onsets share the error of HSE06's gap. In our tests on 150 semiconductors to which it gave 1 to 4 eV, HSE06 missed the measured gap by 0.3 eV on average, and was up to about 1 eV too narrow in ionic ones.", "Coordinates of k are in the reciprocal axes of the conventional cell.", "The remaining notes are on the crystal's structure and ground state.", "The gap in r²SCAN+rVV10 is typically 20 to 30% too narrow, by our tests.", "With spin–orbit coupling a gap in r²SCAN+rVV10 is usually too narrow, so it needn't be nearer the real one than the gap without."], "caution": "Some of these results are doubtful; see the notes after them.", "values": {"refractive_index_at_long_wavelengths": 2.72, "electronic_permittivity": 7.42, "refractive_index_at_589_nm": 3.09, "refractive_index_at_589_nm_by_polarisation": {"at 37° from c": 2.76, "along b": 3.16, "at 40° from a": 3.32}, "birefringence_at_long_wavelengths": 0.27, "birefringence_at_589_nm": 0.563, "abbe_number": null, "onset_of_direct_absorption_at_1_per_μm_eV": 2.05, "onset_above_band_gap_eV": 0.03, "onset_of_direct_absorption_at_10_per_μm_eV": 3.12, "direct_absorption_at_589_nm_per_μm": 2.6, "efficiency_of_an_ideal_solar_cell_0.5_μm_thick_by_direct_absorption_percent": 20.7}, "structure": {"cell": {"a": 13.038, "b": 3.94, "c": 9.802, "beta": 92.84}, "sites": [["Mg", "2a", 0, 0, 0], ["Mg", "2c", 0, 0, 0.5], ["Sb", "4i", 0.2993, 0, 0.183], ["S", "4i", 0.0741, 0, 0.7609], ["S", "4i", 0.3621, 0, 0.9504], ["I", "4i", 0.3627, 0, 0.579]], "relaxed_in": "r²SCAN+rVV10", "starting_structure": "a calculated one from the Alexandria database"}, "ground_state": {"method": "r²SCAN+rVV10", "program": "dft", "energy_above_hull_meV_per_atom": 32, "magnetic_order": "none"}, "notes_on_the_results": {"notes": ["Every transition is moved up by 0.46 eV, which makes the least direct gap 2.04 eV, as in HSE06. The band gap in HSE06 is 2.01 eV, and without phonons nothing is absorbed between the two.", "The transition across r²SCAN+rVV10's least direct gap, at a point near k = (0.4, 0, 0.27), is weak: its Kane energy 2|p|²/m is 0.78 eV, as a mean over polarisations. The first transition at that point whose mean Kane energy is 1 eV or more lies 1.52 eV higher.", "Some polarisation reaches 1 per μm at 2.04 eV, and at 2.35 eV all of them do, a spread of 0.31 eV. The first polarisation lies at 44° from a and the last along b, 90° apart.", "Up to 9 eV, the mean ε₂, smoothed by 0.1 eV, has peaks of 13 at 4.4 eV and 7.0 at 8.0 eV.", "Light of 589 nm lies above the direct gap, so the index there is the real part of a complex one, which we haven't tested and which can change fast with the wavelength. The mean index rises by 0.1921 from 656 to 486 nm, for an Abbe number of 10.8, which doesn't count, since the crystal absorbs at or near those wavelengths.", "Sunlight (AM1.5G) offers 14.3 mA/cm² above the band gap of 2.01 eV, of which a film 500 nm thick on a mirror, with no reflection at its front, absorbs 13.1. With only the radiative loss of a perfect absorber with that gap, a film's efficiency would be 20.7%.", "Spin–orbit coupling, which is left out, narrows the least direct gap by 0.17 eV, and may move the onsets by as much. The absorption at 589 nm could then be much stronger."]}, "run_times": {"this_property": ["HSE06 single point with band energies (10 atoms, 48 k-points, bands at 3 k-points): 18 s on 16 vCPUs (Intel Xeon).", "r²SCAN+rVV10 single point with independent-particle optics (10 atoms, 80 k-points, 40-point k-mesh for the optics, 101 bands, k·p interpolation between the k-points): 60 s on 4 vCPUs (Intel Xeon).", "r²SCAN+rVV10 single point with independent-particle optics (10 atoms, 80 k-points, 1 k-point for the optics, 18 empty bands): 44 s on 4 vCPUs (Intel Xeon).", "Together these used 12 vCPU-minutes."]}}